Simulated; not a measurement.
{"formula": "WB2", "space_group": "P6_3/mmc", "property": "vacancy", "of": {"defect": "B vacancy", "site": ["B", "2b", 0, 0, 0.25], "charge": 0}, "method": {"name": "r²SCAN supercell, relaxed in a fixed cell", "program": "dft", "known_error": "In 25 pure metals the vacancy's energy was 0.3 eV from the measured one on average and up to 1.1 eV off; no alloy or metallic compound was checked, and of magnetic compounds only two oxides, whose O vacancies were 0.3 and 0.9 eV too high."}, "notes": ["It is in a supercell of 108 atoms that repeats every 9.0 Å.", "An element's sites are numbered in the order in which the structure lists them.", "The values leave out spin–orbit coupling.", "The remaining notes are on the crystal's structure and ground state.", "A real form can lie above another if it is made at high pressure or temperature. DFT can also misrank two forms, as r²SCAN puts rutile above anatase, and hcp Co above bcc."], "values": {"formation_energy_with_its_atom_put_in_its_element_eV": -0.74, "the_same_with_no_atom_moved_eV": -0.54, "element_as": "α-rhombohedral B (space group R-3m)", "change_of_net_moment_muB": 0.0}, "structure": {"cell": {"a": 3.01, "c": 13.971}, "sites": [["W", "4f", "1/3", "2/3", 0.6354], ["B", "2b", 0, 0, 0.25], ["B", "2c", "1/3", "2/3", 0.25], ["B", "4f", "1/3", "2/3", 0.0232]], "relaxed_in": "r²SCAN", "starting_structure": "a measured one from the Crystallography Open Database"}, "ground_state": {"method": "r²SCAN", "program": "dft", "energy_above_hull_meV_per_atom": 34, "magnetic_order": "none"}, "notes_on_the_results": {"notes": ["Of the sites that DFT relaxed, the cheapest is B1. Since its energy is below zero, the perfect crystal would give up some B to the element.", "Relaxing moves the nearest atoms: 3 B by 0.06 Å inwards on average.", "A learned potential (PET-OMat) gave DFT its first guesses, and found no other low minimum by pushing the atoms around this vacancy. Also relaxed: B2, 0.45 eV higher (its largest move is B's 0.10 Å). That comparison is only on the relaxation's coarser k-points. A further site was relaxed only with that potential, which puts B3 higher, though it can misrank them.", "The remaining notes are on the crystal's structure and ground state.", "The crystal lies 34 meV per atom above another structure of this formula, one from our own calculations in space group P6_3/mmc too but with its atoms arranged differently."]}, "run_times": {"this_property": ["The learned potential PET-OMat, relaxations of a supercell with a vacancy (107 atoms, 3 defect positions): 48 s on 16 vCPUs (AMD EPYC).", "r²SCAN relaxation in a fixed cell, 3 runs (18 k-points, 4 steps): from 42 s (107 atoms) to 67 s (108 atoms) on 16 vCPUs (AMD EPYC), summing to 2.7 min.", "r²SCAN single point, 8 runs: from 9 s (12 atoms, 2,205 k-points) to 2.2 min (107 atoms, 245 k-points) on 16 vCPUs (AMD EPYC), summing to 8.2 min.", "r²SCAN single point (12 atoms, 162 k-points): 5 s on 4 vCPUs (AMD EPYC).", "Together these used 3.1 vCPU-hours.", "Its runs, timed or not, include those on the perfect crystal, but not any shared ones behind its element's energy."]}}